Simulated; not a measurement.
{"fragment": "NH3", "formula": "H3N", "covered_by": "hfac*, 3 in the cell, or 1.9 a nm²", "abbreviations": {"hfac": "hexafluoroacetylacetonate, C5HO2F6"}, "face": "Ir(111)", "about": "Part of a network of reactions for the thermal atomic layer deposition of Ir on itself. The slab was cut from the crystal at rev-vdW-DF2's lattice (a = 3.859 Å), and is 11.1 Å thick, with its lowest 67% of atoms held. In rev-vdW-DF2's tests of this slab with Cl, CO and an adatom, a finer k-mesh than the energies' moved an energy of adsorption by up to 0.02 eV (1.0%), a wider cell (where the site was the same) by 0.05 eV (2.3%), and more held layers by 0.06 eV (2.9%), where the percentages are of those energies' mean size.", "method": "Plane-wave PAW DFT in our DFT code. rev-vdW-DF2 made the structures and vibrations, from starts that learned potentials proposed, and r²SCAN+rVV10, optB88-vdW and RPBE are single points on those structures. optB88-vdW is close kin to rev-vdW-DF2, so their agreement shows little. RPBE has no dispersion, so it binds large fragments too weakly, to the slab and to each other. A star marks what is adsorbed. Energies are electronic, with no zero-point energy unless they say so. PET-MAD ran with D3 dispersion. The slab is Ir150, with its lowest 100 atoms held, in a cell of 1.61 nm² by 30 Å, with a dipole correction. Its k-mesh is 2×2 shifted for structures and 3×3 shifted for energies, which are extrapolated from a Gaussian smearing of 0.2 eV. Each energy had a search for lower electronic states. rev-vdW-DF2's also tested for a magnet, and the other methods have spin only where it found one. In a bond or a structure the slab's atoms are marked (s) and the layer's (l), and z is from the slab's highest atom under the layer alone. Atoms count as bonded within 1.22 times the sum of their covalent radii plus 0.1 Å, and hollows of different stacking aren't told apart. Wavenumbers are with the slab held still, so by the reduced mass the stretch of a bond to one of its atoms is too low, by up to about half where that atom is much the lighter. The layer is held still too, so the stretch of a heavy atom's bond to one of its light atoms can be several times too low. The layer's copies are spectators, and whatever the equation names is added to them. Every structure has that same count, which stay whole on the slab but are arranged anew, and its energy is taken against the layer alone, as its own search arranged it, which needn't be the lowest way. What is added can squeeze the spectators into the rest of a small cell, which can cost more than on a wide face at this coverage. Only a metal atom that is added, bare or in a complex, may bond to spectators, and not if one of its ligands is their like. Any other bond to one counts as another species, and so as another step. Whether such a layer would form, or last at a process's temperature, isn't tested here.", "the_layer_alone_in_rev-vdW-DF2": {"copies_by_their_bonds": {"C to 1 Ir (×2); O to 1 Ir (×2)": 3}}, "known_errors": ["Against 9 binding energies of H, O and small molecules on Ru, Rh and Ir, derived from measurements, the mean absolute error was 0.33 eV (29% of the mean size) in rev-vdW-DF2, 0.49 (43%) in r²SCAN+rVV10, 0.33 (29%) in optB88-vdW and 0.29 (25%) in RPBE. In rev-vdW-DF2, all of them were too strong. RPBE's error is mostly that of NH₃ and two alkanes, which it binds too weakly or not at all. In rev-vdW-DF2, 7 differences between them of over 0.2 eV (0.61 on average) were 25% off, and 100% had the right sign. So rev-vdW-DF2 missed our pass mark (0.2 eV and 25%, with differences under 50% off and 85% right in sign). Trends between faces are barely tested. No measured case had a halogen, a precursor or a large ligand, or was on Mo or a compound.", "That check is of clean faces. Among spectators only two values were checked, water's binding among O on Ru and CO's barrier to burning among O on Rh (with 0.44 of a layer, against the measured 0.5), and the mean absolute error was 0.18 eV (20% of the mean size) in rev-vdW-DF2, 0.33 (37%) in r²SCAN+rVV10, 0.18 (21%) in optB88-vdW and 0.27 (30%) in RPBE. These are too few for a pass.", "A lower arrangement may exist. A fragment that is no step's reactant has seldom had such a start.", "Of 161 random states and tops on covered faces, a search twice as long from another seed found one lower by over 0.1 eV for 29 (18%), by 1.12 eV at most, and only a higher one for 25. It found one for 1 of the 2 that had none.", "In 14 random cases with no spin in the narrower cells, VASP's r²SCAN+rVV10 gave the saddles' heights over their two ends within 0.008 eV of this program's on average (1.0% of their mean size), and 0.04 eV at worst."], "search": "The learned potential PET-MAD relaxed 69 starts, and then 32 changes to the lowest. Another learned potential relaxed the lowest again. DFT relaxed 3 of the proposed structures.", "reaction": "NH3(g) → NH3*", "its_energy_eV": {"covered": {"rev-vdW-DF2": -1.49, "r²SCAN+rVV10": -1.71, "optB88-vdW": -1.52, "RPBE": -0.75, "range": "0.96 eV, 70% of their mean size (0.22 eV without RPBE)", "signs": "agree"}, "clean": {"rev-vdW-DF2": -1.3, "r²SCAN+rVV10": -1.48, "optB88-vdW": -1.28, "RPBE": -0.74}}, "rise_from_the_clean_face_eV": {"rev-vdW-DF2": -0.19, "r²SCAN+rVV10": -0.24, "optB88-vdW": -0.25, "RPBE": -0.02, "range": "0.23 eV, 131% of their mean size (0.06 eV without RPBE)", "signs": "too near zero to tell"}, "in_rev-vdW-DF2": {"bonded": "N to 1 Ir", "bonded_on_the_clean_face": "N to 1 Ir", "bonds_to_the_slab_Å": {"N1–Ir(s)": [2.13]}, "own_bonds_Å": {"N1–H2": 1.03, "N1–H3": 1.03, "N1–H4": 1.03}, "bader_charge_e": 0.28, "bader_charges_e": {"N1": -0.99, "H2": 0.43, "H3": 0.45, "H4": 0.4}, "work_function_eV": {"the_layer_alone": 6.14, "with_it": 5.75}, "wavenumbers_cm-1": "150 181 243 418 756 811 1248 1580 1600 3226 3335 3409", "to_the_nearest_spectators_Å": ["H3–O(l) 1.98", "H2–O(l) 2.24", "H4–F(l) 3.26"], "structure_Å": "N1 0.00 0.00 2.11; H2 -0.63 0.75 2.44; H3 -0.34 -0.92 2.43; H4 0.93 0.16 2.51; Ir(s) 0.09 -0.01 -0.02; O(l) -0.90 -2.74 1.87; O(l) -1.65 2.66 1.86; F(l) 4.07 0.92 2.98"}, "notes": ["Some of the clean face's values are from a cell of another width."], "run_times": ["a search for a fragment's layers with the learned potential PET-MAD (234 atoms): 5,997 s on 16 vCPUs (AMD EPYC).", "anneals by molecular dynamics, and relaxations with a learned potential, and not DFT (192 atoms): 169 s on one shared H100.", "relaxations with a learned potential, and not DFT, 2 runs (192 to 196 atoms): 1 to 3 s each on one shared H100.", "rev-vdW-DF2 relaxation of a slab in our DFT code, 7 runs (192 to 196 atoms): 422 to 1,018 s each on 16 vCPUs (AMD EPYC, Intel Xeon).", "a run of our DFT code that needed more memory, 3 runs (192 to 196 atoms): 364 to 481 s each on 16 vCPUs (AMD EPYC).", "a run of our DFT code that needed more memory (192 atoms): 1,212 s on 32 vCPUs (AMD EPYC).", "rev-vdW-DF2 single point on a slab in our DFT code, with a search for lower electronic states (192 atoms): 1,584 s on 60 vCPUs (Intel Xeon).", "a search for a fragment's poses with the learned potential PET-MAD (154 atoms): 183 s on 16 vCPUs (AMD EPYC).", "a search for a fragment's poses among spectators with the learned potential PET-MAD (196 atoms): 795 s on 16 vCPUs (AMD EPYC).", "rev-vdW-DF2 single point on a slab in our DFT code, with a search for lower electronic states, 2 runs (192 to 196 atoms): 946 to 1,171 s each on 32 vCPUs (AMD EPYC).", "r²SCAN+rVV10 single point on a slab in our DFT code, with a search for lower electronic states, 2 runs (192 to 196 atoms): 1,039 to 1,914 s each on 16 vCPUs (AMD EPYC, Intel Xeon).", "optB88-vdW single point on a slab in our DFT code, with a search for lower electronic states, 2 runs (192 to 196 atoms): 280 to 357 s each on 16 vCPUs (AMD EPYC).", "RPBE single point on a slab in our DFT code, with a search for lower electronic states, 2 runs (192 to 196 atoms): 256 to 304 s each on 16 vCPUs (AMD EPYC, Intel Xeon).", "rev-vdW-DF2 single point on a slab in our DFT code, with a search for lower electronic states (192 atoms): 203 s on 16 vCPUs (AMD EPYC).", "rev-vdW-DF2 force constants of an adsorbate by finite differences in our DFT code (196 atoms): 1,629 s on 16 vCPUs (AMD EPYC)."]}